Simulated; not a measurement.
{"material": "amorphous SiO₂/largely crystalline HfO₂ with an oxide layer of 75% Po and 25% Dy", "family": "dipole layers between amorphous silica and largely crystalline hafnia", "design": {"dopant": "Dy", "codopant": "Po", "share": 75}, "added_cations_1e14_per_cm2": {"Dy": 1.81, "Po": 5.44}, "method": "Learned potentials made this structure. NEP89 quenched the two films, and PET-MAD relaxed them, and then, with every mass set to 25 u, melted the middle of the stack at 5000 K, held it at 3200 K for 4.5 ps, cooled it to 1400 K in 9 ps and then to 100 K, and relaxed it. r²SCAN in our DFT code at 500 eV (PAW, Γ point, dipole correction) then relaxed it for up to 12 steps, towards 0.12 eV/Å. Atoms tagged 0 stayed where the potentials put them, and those tagged 2 moved as one body. The undoped stacks' and crystalline oxides' values were calculated beforehand in our DFT code, with the same PAW files. A threshold shift is the vacuum step of a blank, which is the same stack with a layer of HfO₂, less this stack's. The learned potential is poor for open 4f shells, so it melted Y in place of Dy, and only the DFT relaxation tells the two apart. There Dy is trivalent, with its 4f electrons held in the core, so their levels are left out of the gap.", "check_against_measurements": "This method missed its check: for six elements, differences between mean shifts were 0.32 V off, where 0.25 was allowed and predicting no change gives 0.44. That supports a large change's direction, and not its size. The other quantities are unchecked. Measured with Dy alone, in other stacks: about −0.25 V from a 1 nm cap, of which an unknown share reached the interface (Van Elshocht et al., Journal of Vacuum Science and Technology B 27, 209, 2009). No measured shift was compared for Po.", "limits": "There is no silicon channel, gate metal or fixed charge, and the layer was put at the interface by hand. The potentials have no explicit long-range electrostatics. PET-MAD's energies favour large dipoles more than r²SCAN's do, so it probably exaggerates differences between layers. The slab's free faces can set its gap. The melt's height is fixed by an assumed volume for each oxide, which the added thickness mostly repeats.", "note": "This is one small glass. Its step scatters from glass to glass by 0.6 to 1.2 V, depending on the layer, so only the mean of many is a prediction. A state's shares are as our DFT code divides it among the atoms, and another division would give other shares.", "caution": "Some of these results are doubtful; see the notes after them.", "zero_of_the_shifts": "The blank only adds HfO₂ to HfO₂, which should shift nothing, yet its vacuum step lies 0.26 ± 0.05 V from that of the stack with no layer, for an unknown cause. So the zero of these shifts is unsure by about that much, and those from the blank were mostly more negative than the measured ones.", "threshold_shift_of_all_cells_V": {"mean": -0.756, "standard_error": 0.068, "cells": 127, "mean_from_the_stack_with_no_layer": -0.495}, "r2SCAN": {"vacuum_step_hafnia_less_silica_eV": -1.225, "slab_gap_eV": 2.9, "highest_filled_state_shares": {"O": 0.96, "Si": 0.01, "Hf": 0.01, "Po": 0.02, "Dy": 0.0}, "lowest_empty_state_shares": {"O": 0.46, "Si": 0.02, "Hf": 0.01, "Po": 0.49, "Dy": 0.01}, "threshold_shift_V": -0.778, "largest_force_left_eV_per_angstrom": 0.702, "dopants": {"Dy": {"effective_coordination_number": 6.91, "oxygen_bond_angstrom": 2.357, "share_of_its_oxygens_on_Si": 0.38, "share_of_its_oxygens_on_Hf": 0.56}, "Po": {"effective_coordination_number": 3.6, "oxygen_bond_angstrom": 2.071, "share_of_its_oxygens_on_Si": 0.59, "share_of_its_oxygens_on_Hf": 0.27}}, "Si_O_Si_bridges": 39, "oxygens_on_one_Si": 18, "O_O_bonds": 0}, "structure_from_the_learned_potentials": {"cell_angstrom": [10.5, 10.5, 30.0], "elements": "O O Si O Si Si Si O O O O Si O O O O O O O Si O Si O Si O Si Si O O Si O Si O O O O O Si O O Si O Si Si O O Si O O O O Si Si O O O Si O Si O O O O O O O O Si O Si Si O Hf O O Hf O Hf O O Hf O Hf O O O O O Hf Hf O O Hf O O O O Hf O O Hf O O O O O O O Hf Hf O O O O Hf O Hf O Hf Hf O O Hf Hf Hf O O Hf O O Hf O Hf O O O O Hf O Hf O O O O O Po O O O Po O Po Po O O O Po O O O Dy O O O O Po Dy", "tags": "01110001101101101001010101101101101111000100010111111011000110001001110122111111122221211221121121211211112212212122222112221121222221112211212111111111111111111111111", "positions_angstrom": [[1.367, 3.552, 9.143], [0.871, 4.976, 11.21], [6.911, 4.86, 9.633], [3.758, 8.505, 10.844], [2.68, 0.043, 7.348], [1.785, 3.06, 7.647], [7.221, 2.867, 6.032], [5.147, 5.564, 13.057], [9.22, 9.932, 11.01], [1.906, 1.447, 7.58], [5.559, 3.232, 11.755], [2.719, 8.486, 12.096], [5.672, 4.278, 8.735], [0.31, 5.836, 13.651], [3.466, 8.934, 13.464], [3.459, 10.0, 8.694], [1.98, 2.452, 11.389], [0.466, 3.497, 6.722], [2.461, 7.602, 8.674], [2.546, 2.451, 17.49], [6.526, 1.433, 5.63], [0.74, 6.298, 12.162], [8.234, 2.994, 7.384], [7.65, 10.224, 10.647], [9.153, 5.465, 6.654], [6.584, 6.051, 13.753], [7.411, 9.17, 13.476], [6.089, 9.77, 6.865], [7.101, 1.235, 10.625], [1.695, 1.951, 12.903], [8.081, 5.749, 8.972], [0.049, 9.004, 10.964], [0.839, 9.726, 14.745], [5.876, 3.805, 6.245], [1.929, 6.088, 17.37], [10.279, 7.437, 11.421], [5.985, 5.666, 10.708], [1.965, 3.91, 10.651], [10.291, 7.312, 7.967], [7.688, 7.738, 7.442], [4.943, 3.433, 7.555], [3.592, 8.056, 16.279], [8.811, 6.591, 7.775], [9.366, 3.856, 6.502], [3.839, 0.305, 6.2], [1.388, 9.402, 11.825], [5.399, 0.698, 6.597], [3.462, 4.584, 10.954], [7.865, 2.312, 12.803], [7.764, 5.085, 13.23], [2.226, 6.956, 12.272], [10.156, 0.269, 14.184], [7.05, 2.625, 11.433], [5.242, 8.067, 8.654], [7.727, 3.707, 10.43], [8.941, 9.72, 13.79], [3.756, 8.474, 9.226], [8.5, 3.417, 5.112], [6.584, 8.789, 8.032], [7.893, 3.256, 15.466], [9.748, 1.49, 15.149], [1.533, 9.385, 7.051], [3.312, 3.668, 7.345], [7.314, 9.8, 9.081], [6.931, 9.564, 11.97], [0.505, 9.265, 9.444], [5.182, 1.82, 7.787], [2.731, 7.516, 17.537], [7.102, 7.581, 13.547], [4.964, 4.761, 11.615], [1.046, 8.33, 8.23], [6.5, 9.783, 14.713], [8.334, 9.669, 23.353], [4.836, 0.605, 24.881], [6.633, 6.788, 19.213], [1.069, 10.445, 18.848], [9.942, 9.428, 19.643], [4.874, 5.589, 19.644], [8.449, 6.966, 20.966], [4.879, 9.497, 21.152], [10.222, 2.641, 20.704], [10.081, 5.537, 23.072], [1.329, 4.418, 23.357], [3.084, 0.281, 23.069], [3.082, 5.528, 23.063], [8.166, 4.907, 17.484], [10.084, 0.286, 23.061], [3.677, 2.125, 18.651], [1.174, 5.194, 19.156], [6.583, 7.004, 24.454], [1.331, 0.603, 24.882], [1.812, 1.004, 17.177], [4.873, 0.329, 19.418], [1.329, 3.045, 24.832], [1.474, 1.57, 20.436], [9.957, 6.707, 18.845], [4.828, 3.047, 24.836], [8.244, 5.456, 19.556], [3.081, 3.003, 22.875], [6.486, 9.392, 19.132], [6.563, 2.813, 20.793], [8.33, 5.857, 24.888], [4.806, 6.977, 21.081], [1.266, 4.084, 21.156], [1.369, 9.269, 21.27], [5.157, 10.389, 17.145], [10.082, 8.26, 22.875], [6.582, 8.258, 22.871], [6.622, 8.129, 20.789], [10.083, 7.007, 24.46], [4.833, 5.855, 24.877], [3.768, 7.426, 18.826], [10.084, 3.01, 22.874], [6.454, 4.21, 19.263], [3.083, 7.002, 24.45], [3.083, 8.254, 22.867], [10.084, 1.753, 24.455], [6.584, 0.286, 23.064], [6.584, 1.751, 24.459], [3.086, 2.904, 20.67], [8.404, 1.682, 20.939], [8.334, 0.604, 24.881], [1.332, 9.668, 23.353], [3.083, 1.752, 24.46], [10.291, 7.891, 20.783], [4.877, 4.176, 21.245], [8.332, 8.299, 24.827], [3.13, 8.301, 20.718], [4.832, 8.296, 24.825], [8.335, 3.045, 24.829], [4.832, 4.414, 23.357], [6.584, 5.533, 23.065], [8.333, 4.42, 23.359], [1.532, 6.828, 20.451], [0.301, 1.092, 12.911], [8.167, 4.24, 21.228], [1.335, 8.297, 24.826], [4.834, 9.668, 23.353], [3.038, 9.948, 19.39], [8.247, 0.226, 19.479], [1.335, 5.856, 24.883], [6.574, 1.471, 19.273], [6.578, 3.006, 22.878], [6.364, 5.955, 15.371], [2.875, 1.099, 13.611], [9.091, 3.616, 13.873], [1.331, 3.357, 18.085], [7.955, 0.941, 17.237], [9.93, 1.408, 18.948], [2.839, 10.067, 15.053], [7.926, 8.05, 16.906], [6.439, 0.949, 15.975], [9.919, 7.924, 16.926], [4.716, 1.672, 20.956], [0.05, 4.265, 15.85], [1.532, 8.55, 17.91], [1.824, 4.782, 15.118], [5.054, 5.755, 17.526], [3.068, 3.214, 16.151], [10.02, 9.858, 17.273], [5.858, 7.948, 17.29], [9.874, 4.128, 19.322], [8.042, 9.579, 21.229], [1.473, 3.336, 13.712], [3.112, 4.629, 19.482], [6.371, 4.399, 16.761], [9.658, 2.657, 17.112]]}, "structure_after_r2SCAN": {"cell_angstrom": [10.5, 10.5, 30.0], "elements": "O O Si O Si Si Si O O O O Si O O O O O O O Si O Si O Si O Si Si O O Si O Si O O O O O Si O O Si O Si Si O O Si O O O O Si Si O O O Si O Si O O O O O O O O Si O Si Si O Hf O O Hf O Hf O O Hf O Hf O O O O O Hf Hf O O Hf O O O O Hf O O Hf O O O O O O O Hf Hf O O O O Hf O Hf O Hf Hf O O Hf Hf Hf O O Hf O O Hf O Hf O O O O Hf O Hf O O O O O Po O O O Po O Po Po O O O Po O O O Dy O O O O Po Dy", "tags": "01110001101101101001010101101101101111000100010111111011000110001001110122111111122221211221121121211211112212212122222112221121222221112211212111111111111111111111111", "positions_angstrom": [[1.367, 3.552, 9.143], [0.686, 5.139, 11.126], [6.857, 4.941, 9.654], [3.639, 8.502, 10.858], [2.68, 0.043, 7.348], [1.785, 3.06, 7.647], [7.221, 2.867, 6.032], [4.728, 5.71, 12.873], [9.134, 10.079, 10.961], [1.906, 1.447, 7.58], [5.264, 3.347, 11.548], [2.564, 8.561, 12.093], [5.672, 4.278, 8.735], [-0.077, 5.97, 13.567], [3.222, 9.096, 13.486], [3.459, 10.0, 8.694], [1.775, 2.692, 11.513], [0.466, 3.497, 6.722], [2.461, 7.602, 8.674], [1.652, 2.758, 17.585], [6.526, 1.433, 5.63], [0.5, 6.419, 12.127], [8.234, 2.994, 7.384], [7.565, 10.35, 10.581], [9.153, 5.465, 6.654], [6.002, 6.298, 13.75], [6.984, 9.342, 13.326], [6.089, 9.77, 6.865], [7.024, 1.372, 10.518], [1.304, 2.142, 12.952], [8.081, 5.749, 8.972], [-0.061, 9.116, 10.934], [0.336, 9.858, 14.657], [5.876, 3.805, 6.245], [0.86, 6.34, 17.325], [10.089, 7.574, 11.375], [5.853, 5.794, 10.624], [1.791, 4.056, 10.635], [10.291, 7.312, 7.967], [7.688, 7.738, 7.442], [4.943, 3.433, 7.555], [2.573, 8.222, 16.259], [8.811, 6.591, 7.775], [9.366, 3.856, 6.502], [3.839, 0.305, 6.2], [1.258, 9.517, 11.817], [5.399, 0.698, 6.597], [3.262, 4.775, 10.772], [7.279, 2.372, 12.899], [7.216, 5.277, 13.544], [1.987, 7.067, 12.349], [9.704, 0.363, 14.016], [6.768, 2.702, 11.406], [5.242, 8.067, 8.654], [7.609, 3.853, 10.603], [8.528, 9.77, 13.668], [3.756, 8.474, 9.226], [8.5, 3.417, 5.112], [6.584, 8.789, 8.032], [7.338, 3.349, 15.613], [9.116, 1.577, 14.905], [1.533, 9.385, 7.051], [3.312, 3.668, 7.345], [7.314, 9.8, 9.081], [6.707, 9.658, 11.766], [0.505, 9.265, 9.444], [5.182, 1.82, 7.787], [1.678, 7.741, 17.517], [6.566, 7.789, 13.481], [4.738, 4.906, 11.447], [1.046, 8.33, 8.23], [6.036, 10.167, 14.365], [7.238, 10.04, 23.274], [3.74, 0.975, 24.801], [5.566, 7.122, 19.165], [0.097, 10.679, 18.894], [8.701, 9.43, 19.148], [3.837, 5.88, 19.537], [7.336, 7.273, 20.926], [3.798, 9.809, 21.152], [9.17, 2.922, 20.678], [8.985, 5.908, 22.992], [0.233, 4.788, 23.278], [1.988, 0.652, 22.989], [1.986, 5.899, 22.983], [7.069, 5.693, 17.389], [8.988, 0.657, 22.981], [2.748, 2.442, 18.756], [0.069, 5.458, 19.132], [5.488, 7.375, 24.374], [0.236, 0.974, 24.802], [0.877, 1.348, 17.305], [3.813, 0.681, 19.564], [0.233, 3.416, 24.752], [0.488, 1.902, 20.444], [8.971, 6.861, 18.951], [3.732, 3.417, 24.756], [7.227, 5.77, 19.485], [1.985, 3.373, 22.796], [5.337, 9.726, 19.104], [5.523, 3.17, 20.726], [7.235, 6.227, 24.808], [3.727, 7.289, 21.004], [0.175, 4.409, 21.085], [0.16, 9.668, 21.007], [4.347, 10.494, 16.625], [8.986, 8.63, 22.795], [5.486, 8.629, 22.791], [5.533, 8.442, 20.732], [8.987, 7.378, 24.38], [3.737, 6.226, 24.797], [2.738, 7.661, 18.778], [8.988, 3.381, 22.794], [5.469, 4.505, 19.126], [1.988, 7.372, 24.37], [1.987, 8.625, 22.787], [8.988, 2.124, 24.376], [5.488, 0.656, 22.984], [5.488, 2.122, 24.379], [2.034, 3.262, 20.664], [7.308, 2.018, 20.875], [7.238, 0.974, 24.802], [0.237, 10.039, 23.273], [1.987, 2.122, 24.38], [9.169, 8.175, 20.695], [3.852, 4.521, 21.148], [7.236, 8.669, 24.747], [2.046, 8.549, 20.64], [3.736, 8.667, 24.745], [7.239, 3.416, 24.749], [3.736, 4.784, 23.277], [5.488, 5.904, 22.986], [7.237, 4.791, 23.279], [0.466, 7.142, 20.499], [-0.041, 1.206, 12.819], [7.078, 4.581, 21.169], [0.239, 8.668, 24.746], [3.738, 10.038, 23.273], [2.071, 10.215, 19.339], [7.121, 0.576, 19.409], [0.239, 6.226, 24.803], [5.484, 1.791, 19.202], [5.482, 3.377, 22.798], [5.451, 6.329, 15.286], [2.481, 1.336, 13.712], [8.473, 3.722, 13.989], [0.389, 3.63, 18.137], [7.066, 1.113, 17.256], [8.954, 1.541, 19.069], [2.33, 10.183, 14.993], [6.891, 8.774, 16.855], [5.767, 1.133, 15.757], [8.853, 8.539, 17.085], [3.693, 1.999, 21.052], [-0.691, 4.327, 15.8], [0.538, 8.778, 18.019], [1.075, 4.945, 15.159], [4.052, 5.972, 17.408], [2.285, 3.475, 16.283], [9.412, 10.457, 17.005], [4.88, 8.218, 17.257], [8.781, 4.321, 19.253], [7.087, 9.87, 21.111], [0.885, 3.458, 13.8], [2.05, 4.983, 19.473], [5.474, 4.784, 16.671], [9.054, 2.345, 16.954]]}, "notes_on_the_results": {"known_limit": "Where our DFT code holds a lanthanide's 4f shell in the core, it uses pslibrary's PAW files with an added f projector. That projector was set by agreement with VASP, so a repeat in VASP isn't wholly independent. "}, "run_times": ["melt and quench of 2 cells with the learned potential PET-MAD, 64 runs (167 atoms): 2,096 to 4,806 s each on 4 vCPUs (AMD EPYC, Intel Xeon).", "r²SCAN relaxation in our DFT code, 128 runs (167 atoms): 538 to 2,374 s each on 16 vCPUs (AMD EPYC, Intel Xeon).", "HSE06 single point in our DFT code, 4 runs (167 atoms): 766 to 1,958 s each on 16 vCPUs (AMD EPYC, Intel Xeon)."]}